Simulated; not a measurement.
{"formula": "MgWO4", "space_group": "P2/c", "property": "how the gap and the moments change with volume and pressure", "method": {"name": "a calculation under pressure, starting from the crystal as relaxed in vdW-DF2", "program": "VASP 6.6.1", "run_in": "vdW-DF2", "as_run": ["VASP calculated the response to pressure, in vdW-DF2."], "in_general": "The crystal is held at 2% less and more volume, or 1% if its gap is narrow, with its shape and atoms relaxed, in the ground state's own method and magnetic order. The gap is that method's own, and not a hybrid's. No slope counts where the two sides differ widely, as when another band edge or spin state takes over. Our DFT code or VASP gives each cell's forces, stress, moments and levels. Our DFT code relaxes the atoms, and our own scripts do so for VASP, whose stress they correct for its cutoff. They also choose the cells and take differences."}, "values": {"gap's_slope_with_the_logarithm_of_the_volume_in_eV": -1.15, "gap's_slope_with_pressure_in_meV_per_GPa": 8.9, "least_direct_gap's_slope_with_the_logarithm_of_the_volume_in_eV": -1.37, "growth_of_the_moments_for_1%_more_volume_in_%": null, "bulk_modulus_under_hydrostatic_pressure_in_GPa": 129}, "structure": {"cell": {"a": 4.76, "b": 5.826, "c": 5.04, "beta": 90.47}, "sites": [["Mg", "2e", 0, 0.1711, 0.25], ["W", "2f", 0.5, 0.6829, 0.25], ["O", "4g", 0.2424, 0.1237, 0.599], ["O", "4g", 0.2834, 0.3905, 0.0633]], "relaxed_in": "vdW-DF2", "starting_structure": "a measured one from the Crystallography Open Database"}, "notes_on_the_results": {"notes": ["VASP calculated the response to pressure, in vdW-DF2.", "Under pressure: with 2% less and more volume (steps of 0.02 in ln V), and the shape and atoms relaxed, the pressure changes by +2.72 and −2.44 GPa, which is a bulk modulus of 129 GPa. Each 1% of volume changes a by 0.36%, b by 0.39% and c by 0.24%.", "The vdW-DF2 gap changes by +24 meV when squeezed and by −22 meV when stretched, so dE/d ln V is −1.15 eV and dE/dP is 8.9 meV per GPa.", "The least direct gap changes by +28 meV when squeezed and by −26 meV when stretched, so its dE/d ln V is −1.37 eV and its dE/dP is 10.6 meV per GPa."]}, "run_times": {"this_calculation": ["The learned potential PET-OMat, finite-difference Hessian to precondition DFT's relaxation, 7 runs (12 atoms): 10 to 12 s each on 4 vCPUs (AMD EPYC), summing to 73 s.", "VASP, vdW-DF2 relaxation in a fixed cell, 7 runs (12 atoms, 256 k-points): from 5.3 min (2 steps) to 11 min (3 steps) on 16 vCPUs, summing to 52 min.", "VASP, vdW-DF2 single point with band energies, 3 runs (12 atoms, 72 k-points, bands at 96 k-points): 2.6 to 5.8 min each on 16 vCPUs, summing to 13 min.", "Together these used 18 vCPU-hours."]}}